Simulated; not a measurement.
{"formula": "SrO", "space_group": "Fm-3m", "property": "point defect", "of": {"defect": "interstitial O"}, "method": {"name": "HSE06 supercell at one k-point, with the atoms held where r²SCAN left them after a search in PBEsol, and corrected for its size", "program": "VASP 6.6.1, with our DFT code for the band gap and the permittivities, and pydefect 0.10.1 for the correction", "known_error": "This sort of defect wasn't checked systematically, but donors' levels deeper than 0.1 eV were 0.3 eV from measured ones on average, and anion vacancies' 0.5 eV."}, "notes": ["Charges from +2 to −2 were calculated, in a supercell of 54 atoms whose images lie 10.9 Å apart. There, at one mean-value k-point, away from Γ, VASP relaxed twelve defect structures with PBEsol, and then, with r²SCAN, the best at each charge that the defect held. A relaxation stops, often at its first step in the second functional, once it is predicted to gain under 4 meV more in the first or 8 meV in the second, and that gain is counted. One that runs out of steps may have up to 50 meV left. The size correction (after Kumagai and Oba) uses a static permittivity of 17.0.", "Only the nearest neighbours are listed, so longer bonds may be left out.", "The remaining notes are on the crystal's structure and ground state.", "The gap in r²SCAN is typically 20 to 30% too narrow, by our tests."], "caution": "Some of these results are doubtful; see the notes after them.", "values": {"host_band_gap_eV": 4.8, "stable_charges": [0, -2], "transition_levels": [{"charges": "0/-2", "above_valence_band_eV": 3.18, "below_conduction_band_eV": 1.61}]}, "structure": {"cell": {"a": 5.16}, "sites": [["Sr", "4a", 0, 0, 0], ["O", "4b", 0.5, 0.5, 0.5]], "relaxed_in": "r²SCAN", "starting_structure": "a measured one from the Crystallography Open Database"}, "ground_state": {"method": "r²SCAN", "program": "our DFT code", "energy_above_hull_meV_per_atom": 0, "magnetic_order": "none"}, "notes_on_the_results": {"notes": ["VASP then ran HSE06 on three of the defect's structures and on the perfect cell, with the atoms held. Those are the states that were stable in r²SCAN or might become so, and the hybrid hasn't tested any other charge. The valence-band top is the perfect cell's highest level, moved by r²SCAN's step from its k-point to the true top, and the gap of 4.8 eV is HSE06's by our DFT code.", "As the Fermi level rises through the gap, the defect's charge goes from 0 to −2. (0/−2) lies 3.18 eV above the valence-band top and 1.61 eV below the conduction-band bottom. It takes more than one electron at once (negative U), and there the charge −1 lies 0.45 eV higher. No positive state was found to be stable in the gap.", "Counting from the valence-band top, the study from r²SCAN's energies, in the same gap, has (0/−2) at 3.12 eV.", "At a charge of −2, it has 4 Sr at 2.22 Å and 4 O at 2.65 Å. At a charge of 0, it has 1 O at 1.44 Å, and one O atom has moved 0.7 Å away from it.", "At a charge of 0, HSE06 leaves a force of 1.1 eV/Å, net of any in the perfect cell, on an atom, so that state might gain up to some tenths of an eV by relaxing.", "HSE06 often makes so wide a gap too narrow, by a few tenths of an eV or, in the widest, by over 2 eV, so levels may lie further from one edge or both than is given, and one just inside the true gap may be missed.", "The remaining notes are on the crystal's structure and ground state.", "Learned potentials relaxed some other structures of this formula and put them higher, and DFT didn't calculate them, so one may still be lower."]}, "run_times": {"this_property": ["Our DFT code, r²SCAN single point (2 atoms, 7×7×7 k-mesh): 2 s on 4 vCPUs (AMD EPYC).", "Our DFT code, HSE06 single point with band energies (2 atoms, 5×5×5 k-mesh, bands at 2 k-points): 4 s on 16 vCPUs (AMD EPYC).", "Our DFT code, r²SCAN single point with band energies (2 atoms, 8×8×8 k-mesh, bands at 4 k-points): 2 s on 4 vCPUs (AMD EPYC).", "Our DFT code, r²SCAN DFPT Γ-point phonons, permittivity and Born charges with their ground state (2 atoms, 7×7×7 k-mesh, 7×7×7 k-mesh for the density and further k-points of its own for the field's response): 7 s on 4 vCPUs (AMD EPYC).", "pydefect, finite-size charge corrections, 12 runs: 2 to 3 s each on 4 vCPUs, summing to 27 s.", "Its runs, timed or not, include those on the perfect crystal, and the semilocal search for the defect's structures."]}}